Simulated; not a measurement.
{"formula": "CaCrO3", "space_group": "Pnma", "property": "electric field gradients and quadrupole couplings", "method": {"name": "r²SCAN+U (U = 1 eV on Cr)", "program": "dft", "known_error": "In our tests on 74 crystals, none a known magnet or with a U, 83 quadrupole couplings lay typically 10% from the measured ones, but small ones can be far off, and in four salts with nearly degenerate d orbitals Fe's Mössbauer splittings were mostly 1.6 to 3 times too large."}, "notes": ["The gradients are for atoms at rest. Vzz is the tensor's principal value of largest size. A coupling is the size of eQVzz/h, for the isotope's tabulated quadrupole moment Q (Stone, IAEA, INDC(NDS)-0833, 2021). A site's number counts its element's sites in the structure's order.", "The gradients are those of the magnetic state, whose order, uneven filling of the orbitals or slight distortion can give a site a gradient or an asymmetry that the structure's symmetry forbids. Where it makes a site's atoms differ, the largest is given. An NQR line leaves out the hyperfine field of that order, which would split it.", "The remaining notes are on the crystal's structure and ground state.", "r²SCAN+U can choose the wrong magnetic order, or give one to a crystal that really has none."], "caution": "Some of these results are doubtful; see the notes after them.", "structure": {"cell": {"a": 5.377, "b": 7.401, "c": 5.272}, "sites": [["Ca", "4c", 0.0399, 0.25, 0.4931], ["Cr", "4a", 0, 0, 0], ["O", "4c", 0.4861, 0.25, 0.5682], ["O", "8d", 0.2065, 0.536, 0.7177]], "relaxed_in": "r²SCAN+U (U = 1 eV on Cr)", "starting_structure": "a calculated one from the Materials Project"}, "values": {"sites": {"Ca": {"Vzz_1e21_V_per_m2": 2.07, "asymmetry": 0.78, "isotope": "43Ca", "quadrupole_coupling_size_MHz": 2.04, "highest_NQR_line_MHz": 0.409}, "Cr": {"Vzz_1e21_V_per_m2": -6.34, "asymmetry": 0.45, "isotope": "53Cr", "quadrupole_coupling_size_MHz": 23.0, "highest_NQR_line_MHz": 11.9}, "O1": {"Vzz_1e21_V_per_m2": 6.05, "asymmetry": 0.57, "Vzz_axis": "along b (towards a neighbouring Cr)", "isotope": "17O", "quadrupole_coupling_size_MHz": 3.75, "highest_NQR_line_MHz": 1.06}, "O2": {"Vzz_1e21_V_per_m2": 6.4, "asymmetry": 0.83, "Vzz_axis": "towards a neighbouring Cr", "isotope": "17O", "quadrupole_coupling_size_MHz": 3.96, "highest_NQR_line_MHz": 1.08}}}, "ground_state": {"method": "r²SCAN+U", "program": "dft", "energy_above_hull_meV_per_atom": 46, "magnetic_order": "antiferromagnetic"}, "notes_on_the_results": {"notes": ["By Löwdin's projections, O1's p orbital along the axis of Vzz holds 1.56 electrons, and the two across it 1.69 each on average; O2's p orbital along the axis of Vzz holds 1.56 electrons, and the two across it 1.71 each on average. These counts move charge from anions to cations, so they compare only between sites with like neighbours, and to about 0.03 electron. So small an imbalance says little about the gradient.", "Where the asymmetry is near 1, Vzz's sign and axis say little.", "The remaining notes are on the crystal's structure and ground state.", "The electrons with a U may settle in several states, and this is the lowest that a search found in this cell.", "In our tests on oxides of tetravalent or pentavalent Cr, so narrow a gap in r²SCAN with a U was typically a quarter of HSE06's. So it may be several times too narrow, though the only one that we could set against measurement was too wide."]}, "run_times": {"this_property": ["r²SCAN+U single point with electric field gradients (20 atoms, 200 k-points, spin-polarised): 24 s on 16 vCPUs (AMD EPYC).", "r²SCAN+U single point (20 atoms, 200 k-points, spin-polarised): 28 s on 16 vCPUs (AMD EPYC).", "Together these used 14 vCPU-minutes."]}}